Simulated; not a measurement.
{"formula": "ZrTi3Ni2", "space_group": "C2/m", "property": "relaxed structure and formation energy", "method": {"name": "r²SCAN", "program": "dft", "known_error": "On alloys and other crystals with few anions or none in our tests, it missed measured formation enthalpies by 0.05 eV per atom and volumes by 1.5% on average. Its competing phases and elements may have used any of our builds. Put on one zero, their energies agreed within 0.13 meV per atom in nine of ten, but about one magnetic run in fifty ended in another state."}, "notes": ["A learned potential took the relaxation's first steps, and DFT finished it. No distortion of lower symmetry was looked for, except any that an order of spins or orbitals brings, so the crystal may be unstable against one.", "The hull is built from a list of measured and predicted phases of these elements, in the same method. Most of those were relaxed by a learned potential and then loosely by DFT, which in a few left the potential's cell as it was.", "In our tests the cohesive energies of 22 transition metals missed by 0.4 eV per atom on average, and a compound carries its elements' errors in proportion.", "The states at the Fermi level are averaged over about 0.1 eV.", "A label such as Ti1 counts that element's sites, in the structure's order.", "The formation energy is relative to ω-Zr (lower in r²SCAN than its usual form), ω-Ti (lower in r²SCAN than its usual form) and ferromagnetic fcc Ni.", "Our list of phases has no other structure of this formula, so none was compared."], "caution": "Some of these results are doubtful; see the notes after them.", "structure": {"cell": {"a": 13.594, "b": 4.261, "c": 7.53, "beta": 120.7}, "sites": [["Zr", "4i", 0.1263, 0, 0.1885], ["Ti", "4i", 0.0575, 0, 0.7154], ["Ti", "4i", 0.3004, 0, 0.9823], ["Ti", "4i", 0.3834, 0, 0.4599], ["Ni", "4i", 0.236, 0, 0.5941], ["Ni", "4i", 0.5008, 0, 0.1648]], "relaxed_in": "r²SCAN", "before_relaxation": {"source": "a calculated one from the Alexandria database", "space_group": "C2/m", "cell": {"a": 13.661, "b": 4.304, "c": 7.508, "beta": 120.43}, "sites": [["Zr", "4i", 0.1266, 0, 0.1854], ["Ti", "4i", 0.0573, 0, 0.7153], ["Ti", "4i", 0.2986, 0, 0.9861], ["Ti", "4i", 0.3839, 0, 0.4583], ["Ni", "4i", 0.2348, 0, 0.5942], ["Ni", "4i", 0.4987, 0, 0.1633]]}}, "values": {"formation_energy_eV_per_atom": -0.213, "energy_above_hull_meV_per_atom": 83, "cohesive_energy_eV_per_atom": 5.05, "band_gap_eV": 0.0, "states_at_fermi_level_per_eV_per_atom": 0.81, "unenhanced_sommerfeld_coefficient_mJ_per_K2_per_mol_of_atoms": 1.92, "density_g_per_cm3": 6.24, "volume_Å3_per_atom": 15.63, "magnetic_order": "ferromagnetic", "kind_of_order_is_decided_in_this_method": false, "net_moment_μB_per_formula_unit": 0.42, "dimensions_of_bonding": 3, "is_polar": false, "nearest_neighbours_Å": {"Ti–Ni": 2.34, "Zr–Ni": 2.63}, "neighbours": {"Zr": "7 Ni (5 at 2.63 to 2.76 and 2 at 3.15 Å), 8 Ti at 2.91 to 3.45 Å and 1 Zr at 3.15 Å", "Ti1": "3 Ni (2 at 2.59 and 1 at 3.00 Å), 8 Ti at 2.79 to 3.03 Å and 2 Zr at 2.93 and 3.19 Å", "Ti2": "2 Ni at 2.34 and 2.59 Å, 6 Ti at 2.62 to 3.17 Å and 3 Zr (2 at 2.91 and 1 at 3.43 Å) [1 more Ni at 3.40 Å]", "Ti3": "4 Ni (1 at 2.43, 2 at 2.58 and 1 at 2.67 Å), 6 Ti at 2.83 to 3.17 Å and 1 Zr at 3.02 Å", "Ni1": "5 Ti (4 at 2.58 to 2.67 and 1 at 3.00 Å), 3 Zr (1 at 2.63 and 2 at 2.76 Å) and 3 Ni (2 at 2.69 and 1 at 3.08 Å)", "Ni2": "4 Ti (1 at 2.34, 1 at 2.43 and 2 at 2.59 Å), 2 Ni at 2.47 and 3.08 Å and 4 Zr (2 at 2.68 and 2 at 3.15 Å)"}, "lowest_mixture_of_other_formulas": [{"formula": "Ti2Ni", "space_group": "Fd-3m", "share_of_atoms": 0.5, "formation_energy_eV_per_atom": -0.28, "structure_is_from": "the Materials Project"}, {"formula": "ZrTiNi", "space_group": "Pnma", "share_of_atoms": 0.5, "formation_energy_eV_per_atom": -0.313, "structure_is_by_analogy": true}], "energy_above_that_mixture_meV_per_atom": 83}, "notes_on_the_results": {"notes": ["The magnetic order is undecided, since the lowest states are too close to rank with confidence. DFT often gives a metal weak moments that the real one lacks, so this one's may not be real."]}, "run_times": {"relaxation_and_ground_state": ["The learned potential PET-OMat, first guess at the structure, which DFT may not use (12 atoms): 9 s on 4 vCPUs (Intel Xeon).", "r²SCAN single point, 2 runs (12 atoms): 26 s (189 k-points, light settings) and 35 s (48 k-points, spin-polarised) on 4 vCPUs (Intel Xeon).", "r²SCAN single point, 14 runs (spin-polarised): from 8 s (12 atoms, 192 k-points, light settings) to 88 s (24 atoms, 96 k-points, light settings) on 16 vCPUs, summing to 11 min.", "r²SCAN relaxation (12 atoms, 225 k-points, spin-polarised, 7 steps): 66 s on 16 vCPUs (Intel Xeon).", "r²SCAN single point, 4 runs (spin-polarised, light settings): from 53 s (24 atoms, 96 k-points) to 3.0 min (24 atoms, 120 k-points) on 16 vCPUs, summing to 7.7 min.", "r²SCAN single point with band energies (12 atoms, 576 k-points, bands at 368 k-points, spin-polarised): 91 s on 16 vCPUs (Intel Xeon).", "Together these used 5.7 vCPU-hours."]}}